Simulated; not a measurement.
{"material": "amorphous As₁₆Ge₉Se₄₆Te₂₉", "family": "selector and phase-change alloys", "design": {"base": "Se", "second": "Ge", "second_percent": 9, "third": "As", "third_percent": 16, "fourth": "Te", "fourth_percent": 29}, "nominal_atomic_percent": {"As": 16.0, "Ge": 9.0, "Se": 46.0, "Te": 29.0}, "method": "One cell of this glass, which learned potentials quenched from the melt and DFT then relaxed. One cell's values scatter about the glass's. The melts were cooled under a load, which was chosen to bring six trial glasses near their measured densities. So fast a quench leaves more disorder than a real glass has, and the composition may really crystallise or unmix. The cells were relaxed in r²SCAN+rVV10 at one k-point, without spin, first by VASP and then more tightly by our DFT code, which moved this cell's atoms by up to 0.05 Å. The density, the neighbours, the spectrum and HSE06's levels are our DFT code's, of the cells as it left them. The moduli, the formation energy and any dielectric constant are VASP's, of the cells as VASP had left them. A cell counts as relaxed if no force is over 0.15 eV/Å. A learned potential proposes how the ions follow a strain or a field, and directions in which it slides are pinned. That can leave one cell's modulus a fifth too high. The moduli are Voigt's averages, an upper bound. Neighbours are counted within 0.4 Å of the sum of their covalent radii but not across four-membered rings, and their means are over the atoms. The mean bond length averages each kind of bond's median. The formation energy is from the elements' crystals and molecules, whose runs had their own cutoff and k-meshes, with no correction. The electrons' responses are plain r²SCAN's. The spectrum is our DFT code's, of independent electrons on a 2×2×2 mesh, with the empty bands raised by HSE06's shift. Tauc's line is fitted where α is 100,000 to 400,000 per cm. The index is at 1550 nm, from that spectrum alone. The index leaves out the defects' absorption, below the Tauc gap or under 0.25 eV in r²SCAN. From that cut up to the foot of the range of Tauc's fit, or to 0.2 eV above the cut if that is higher, ε₂ is capped by a curve of Tauc's form, (1 − cut/E)², which is scaled to meet the spectrum there, so that ε₂ falls to zero with no step. That shape is a choice. The cut, and the share of ε₂ that the cap keeps, are the whole glass's. A nearly gapless cell's index can be a fifth from the others'. In plain r²SCAN this cell's gap is 0.33 eV at Γ, but 0.10 eV on the spectrum's mesh, so a gap at Γ overstates its band gap.", "check_against_measurements": {"summary": "Against measurements on chalcogenide films and glasses, this method's mean error, and its root-mean-square error in a change, were: density 3% low and 4% (32 cases, and 1 with no value); Young's modulus 14% low and 20% (32 cases); index 7% high and 11% (18 cases); dielectric constant κ 4% high and 24% (8 cases, and 2 with no value); Tauc gap 22% low and 29% (27 cases). Over amorphous materials of all sorts, they were 1% high and 2% for 50 bond lengths, and 1% high and 13% for 53 coordination numbers. Between like materials the Tauc gap did no better than predicting no change. There were too few cases to judge dielectric constant κ. No formation energy or thermal conductivity was compared. The check didn't have the cap on the spectrum, or our DFT code's relaxation, spectra and levels, so the errors with those are untested.", "properties": {"density": {"bar": "met", "least_change_taken_as_resolved": "10%"}, "Young's modulus": {"bar": "missed, with an error in a change of 20%, against a bar of 13% and 44% for predicting no change", "least_change_taken_as_resolved": "22%"}, "refractive index": {"bar": "missed, with an error in a change of 11%, against a bar of 3.5% and 22% for predicting no change", "least_change_taken_as_resolved": "13%"}, "mean bond length": {"bar": "missed, with an error in a change of 2.7% among films, against a bar of 2% and 22% for predicting no change", "least_change_taken_as_resolved": "4%"}, "mean coordination number": {"bar": "missed, with an error in a change of 13% (15% among films), against a bar of 10% and 69% for predicting no change", "least_change_taken_as_resolved": "17%"}}, "failed": {"Tauc gap, between like materials": "an error in a change of 29%, against a bar of 9% and 24% for predicting no change"}}, "atoms_in_the_cell": {"As": 16, "Ge": 9, "Se": 46, "Te": 29}, "density_g_per_cm3": 4.803, "youngs_modulus_gpa": null, "mean_coordination": 2.4, "mean_bond_length_angstrom": 2.506, "formation_energy_ev_per_atom": -0.037, "refractive_index": 3.054, "tauc_gap_ev": 1.326, "bulk_modulus_gpa": null, "shear_modulus_gpa": null, "hse06_gap_between_levels_at_gamma_ev": 0.464, "failures": ["It gave no response to a field. As VASP had left it, its gap in r²SCAN is under 0.25 eV, which is too narrow for a finite field."], "structure_from_the_learned_potential": {"cubic_cell_side_angstrom": 14.607, "positions_angstrom": {"As": [[5.653, 9.407, 4.344], [9.429, 5.543, 10.56], [3.8, 7.753, 13.391], [8.445, 13.096, 11.423], [12.076, 6.43, 13.397], [10.778, 7.498, 9.757], [9.331, 0.669, 10.609], [12.212, 11.419, 0.046], [14.52, 9.925, 7.639], [8.949, 9.257, 2.15], [13.265, 13.681, 12.264], [1.828, 2.625, 6.6], [2.438, 0.468, 14.398], [2.58, 5.201, 11.37], [3.743, 12.375, 1.959], [5.746, 1.27, 14.288]], "Ge": [[14.169, 13.585, 5.945], [0.032, 3.313, 11.065], [11.139, 3.198, 12.376], [3.542, 4.423, 4.588], [12.386, 1.035, 3.856], [14.38, 0.054, 9.438], [6.951, 14.408, 8.499], [13.933, 8.541, 0.903], [2.229, 11.379, 4.658]], "Se": [[11.052, 2.304, 5.296], [4.257, 0.059, 12.807], [12.274, 10.332, 8.542], [4.686, 14.174, 7.84], [0.168, 5.612, 10.685], [11.249, 4.011, 10.162], [8.426, 4.895, 8.458], [7.038, 1.389, 10.258], [14.437, 11.595, 4.691], [3.38, 13.377, 4.141], [12.415, 2.49, 1.955], [7.488, 11.224, 2.205], [3.023, 10.402, 6.618], [0.7, 7.321, 2.404], [13.949, 10.745, 1.613], [12.292, 13.669, 10.07], [5.422, 5.506, 5.432], [3.47, 2.061, 4.872], [3.33, 4.873, 2.263], [9.558, 1.511, 12.844], [1.507, 4.865, 5.773], [4.077, 1.1, 1.484], [1.068, 13.534, 7.778], [11.731, 7.606, 0.896], [2.217, 2.838, 11.868], [8.433, 0.493, 6.759], [8.151, 12.431, 9.055], [14.133, 2.372, 8.945], [0.923, 14.181, 11.462], [11.649, 13.529, 3.08], [2.087, 9.465, 13.674], [0.093, 8.297, 13.277], [8.929, 8.941, 9.355], [2.555, 5.732, 13.71], [1.802, 12.936, 0.63], [14.427, 7.543, 7.233], [13.658, 11.393, 12.71], [3.387, 3.401, 8.253], [11.901, 13.749, 6.682], [10.444, 12.036, 11.921], [0.044, 0.833, 4.538], [6.878, 13.815, 0.01], [13.355, 2.537, 12.935], [10.804, 9.809, 3.334], [10.331, 4.842, 13.901], [2.72, 10.225, 2.623]], "Te": [[4.956, 7.861, 1.218], [11.152, 11.262, 6.475], [0.86, 9.833, 10.113], [3.644, 1.253, 9.543], [7.041, 7.366, 12.295], [1.389, 3.286, 1.935], [8.701, 8.524, 6.695], [4.07, 7.971, 5.892], [5.996, 5.525, 8.997], [5.864, 4.628, 11.55], [7.756, 10.037, 13.133], [10.557, 6.316, 6.474], [6.746, 10.931, 6.255], [4.518, 11.837, 11.061], [12.164, 4.322, 3.844], [7.03, 6.321, 0.24], [12.705, 7.655, 5.335], [12.574, 13.99, 0.647], [5.145, 10.793, 13.58], [2.884, 8.073, 9.694], [10.944, 8.491, 12.201], [8.887, 14.345, 1.566], [8.532, 2.425, 1.913], [6.382, 2.186, 3.656], [7.559, 7.659, 3.88], [5.229, 9.676, 9.605], [14.016, 5.245, 1.624], [7.939, 12.634, 4.285], [7.367, 2.748, 6.137]]}}, "structure_relaxed_by_dft": {"cubic_cell_side_angstrom": 14.699, "positions_angstrom": {"As": [[5.603, 9.406, 4.587], [9.364, 5.351, 10.327], [3.954, 7.719, 13.422], [7.879, 13.299, 11.798], [12.234, 6.809, 13.208], [10.567, 7.378, 9.467], [9.549, 0.327, 11.109], [12.191, 11.707, 0.097], [14.621, 10.242, 7.565], [8.582, 8.935, 2.166], [13.525, 13.766, 12.235], [2.299, 2.534, 6.961], [2.393, 0.741, 14.573], [2.556, 5.265, 11.464], [3.764, 12.584, 1.824], [5.776, 1.446, 14.473]], "Ge": [[14.451, 13.878, 5.839], [0.061, 3.303, 11.049], [11.264, 3.275, 12.33], [3.465, 4.603, 4.929], [12.778, 1.458, 3.601], [0.057, 0.067, 9.404], [7.307, 14.247, 8.575], [13.988, 8.735, 0.863], [2.409, 11.621, 4.595]], "Se": [[11.2, 2.253, 5.228], [4.244, 0.171, 13.085], [12.324, 10.48, 8.321], [5.015, 14.097, 7.958], [0.09, 5.62, 10.833], [11.285, 3.891, 10.041], [8.033, 5.003, 8.365], [7.591, 1.363, 10.093], [0.021, 11.929, 4.532], [3.623, 13.579, 4.025], [12.885, 2.742, 1.669], [7.232, 11.002, 2.161], [3.23, 10.737, 6.58], [0.456, 7.711, 2.617], [14.02, 11.001, 1.459], [12.688, 13.787, 9.987], [5.3, 5.57, 5.998], [3.615, 2.24, 4.887], [3.083, 5.446, 2.756], [9.54, 1.796, 13.029], [1.502, 4.71, 6.286], [4.022, 1.615, 1.473], [1.242, 13.63, 7.695], [11.701, 8.087, 0.504], [2.248, 2.874, 11.855], [8.672, 14.676, 6.665], [8.332, 12.35, 9.581], [14.411, 2.368, 8.886], [1.126, 14.218, 11.454], [11.906, 14.027, 2.862], [2.263, 9.475, 13.717], [0.262, 8.257, 13.444], [8.726, 8.72, 8.806], [2.665, 5.736, 13.806], [1.715, 13.336, 0.743], [14.64, 7.818, 7.135], [13.066, 11.463, 12.555], [4.113, 3.221, 8.409], [12.227, 14.105, 6.642], [9.184, 11.748, 13.098], [0.244, 1.135, 4.561], [6.776, 14.014, 0.19], [13.425, 2.411, 12.806], [10.422, 9.507, 3.538], [10.782, 5.014, 13.908], [2.821, 10.45, 2.557]], "Te": [[5.114, 7.833, 1.127], [11.351, 11.661, 6.294], [0.592, 9.897, 10.103], [3.985, 1.019, 9.655], [7.477, 5.307, 13.237], [1.268, 3.762, 2.147], [9.442, 8.938, 6.092], [4.072, 8.044, 6.207], [6.451, 6.554, 9.65], [5.591, 4.477, 11.332], [7.69, 9.675, 12.83], [11.143, 6.067, 6.372], [7.266, 10.789, 6.228], [4.357, 11.825, 11.204], [10.438, 4.473, 4.232], [6.231, 5.293, 0.938], [13.169, 7.62, 5.1], [12.711, 14.326, 0.385], [5.285, 10.81, 13.625], [2.596, 8.121, 9.729], [10.767, 8.514, 11.842], [9.016, 14.274, 1.52], [8.659, 2.284, 2.014], [6.535, 2.088, 3.816], [7.198, 7.439, 3.92], [4.893, 9.788, 9.551], [13.74, 5.36, 2.385], [8.053, 12.606, 3.962], [7.638, 2.292, 6.294]]}}, "structure_as_vasp_had_left_it": {"cubic_cell_side_angstrom": 14.704, "positions_angstrom": {"As": [[5.608, 9.414, 4.587], [9.367, 5.346, 10.327], [3.969, 7.725, 13.427], [7.879, 13.303, 11.803], [12.242, 6.803, 13.22], [10.586, 7.375, 9.476], [9.541, 0.333, 11.102], [12.194, 11.699, 0.112], [14.638, 10.264, 7.562], [8.591, 8.935, 2.168], [13.531, 13.761, 12.255], [2.28, 2.544, 6.956], [2.4, 0.728, 14.557], [2.559, 5.272, 11.46], [3.775, 12.574, 1.816], [5.786, 1.451, 14.472]], "Ge": [[14.452, 13.885, 5.847], [0.054, 3.306, 11.056], [11.259, 3.267, 12.335], [3.46, 4.603, 4.914], [12.777, 1.454, 3.615], [0.049, 0.062, 9.417], [7.283, 14.262, 8.585], [13.999, 8.728, 0.874], [2.406, 11.63, 4.594]], "Se": [[11.213, 2.259, 5.254], [4.261, 0.174, 13.071], [12.338, 10.483, 8.324], [4.99, 14.117, 7.966], [0.08, 5.625, 10.836], [11.277, 3.866, 10.038], [8.049, 5.013, 8.354], [7.558, 1.364, 10.12], [0.014, 11.935, 4.536], [3.619, 13.588, 4.01], [12.872, 2.739, 1.678], [7.246, 11.009, 2.165], [3.233, 10.751, 6.582], [0.464, 7.697, 2.628], [14.032, 10.999, 1.469], [12.687, 13.775, 10.007], [5.289, 5.578, 5.994], [3.61, 2.236, 4.887], [3.089, 5.428, 2.727], [9.542, 1.782, 13.04], [1.484, 4.716, 6.257], [4.02, 1.611, 1.461], [1.238, 13.635, 7.705], [11.708, 8.083, 0.515], [2.247, 2.88, 11.862], [8.663, 14.699, 6.682], [8.318, 12.358, 9.578], [14.405, 2.364, 8.893], [1.128, 14.214, 11.463], [11.901, 14.028, 2.877], [2.268, 9.477, 13.722], [0.271, 8.25, 13.458], [8.749, 8.728, 8.814], [2.683, 5.737, 13.807], [1.73, 13.321, 0.715], [14.665, 7.836, 7.126], [13.071, 11.457, 12.572], [4.092, 3.248, 8.402], [12.228, 14.116, 6.658], [9.198, 11.752, 13.094], [0.247, 1.132, 4.557], [6.78, 14.02, 0.187], [13.424, 2.402, 12.811], [10.436, 9.506, 3.538], [10.771, 5.014, 13.906], [2.818, 10.447, 2.56]], "Te": [[5.123, 7.835, 1.133], [11.346, 11.663, 6.303], [0.592, 9.905, 10.106], [3.965, 1.049, 9.661], [7.483, 5.327, 13.212], [1.27, 3.74, 2.131], [9.46, 8.942, 6.094], [4.06, 8.057, 6.202], [6.475, 6.588, 9.628], [5.582, 4.504, 11.308], [7.704, 9.673, 12.836], [11.168, 6.074, 6.388], [7.273, 10.79, 6.237], [4.366, 11.831, 11.206], [10.451, 4.48, 4.249], [6.262, 5.299, 0.925], [13.199, 7.621, 5.087], [12.715, 14.322, 0.397], [5.293, 10.815, 13.632], [2.592, 8.119, 9.729], [10.777, 8.514, 11.856], [9.018, 14.281, 1.527], [8.66, 2.29, 2.029], [6.521, 2.091, 3.823], [7.202, 7.438, 3.924], [4.897, 9.79, 9.552], [13.743, 5.338, 2.4], [8.063, 12.614, 3.972], [7.627, 2.311, 6.304]]}}, "notes_on_the_results": {"why_null": "Values of youngs_modulus_gpa, bulk_modulus_gpa and shear_modulus_gpa that aren't known to be sound are left out."}, "run_times": ["melt and quench on a learned NEP in LAMMPS, and an anneal on PET-MAD-S 1.6, 6 runs (100 atoms): 951 to 1,105 s each on 4 vCPUs (AMD EPYC).", "r²SCAN+rVV10 relaxation in our DFT code, 6 runs (100 atoms): 175 to 262 s each on 8 vCPUs (Intel Xeon).", "r²SCAN optical spectrum and HSE06 levels in our DFT code, 6 runs (100 atoms): 127 to 216 s each on 16 vCPUs (AMD EPYC, Intel Xeon)."]}